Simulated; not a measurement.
{"formula": "MgNi4Si2", "space_group": "I4/mcm", "property": "optical response and colour of a metal", "method": {"name": "r²SCAN", "program": "dft", "known_error": "In our tests on 21 metals, its reflectance near 633 nm missed the measured one by 4 percentage points in the median, but by 19 to 28 in copper, TiN and AuAl₂, and in an earlier test by 38 in VN."}, "notes": ["The spectrum is that of independent particles, without local fields or spin–orbit coupling. The free electrons' damping isn't calculated, but taken as 0.1 eV. The transitions between bands are smeared by 0.1 eV, and their lifetimes, which would smooth peaks and dips, are left out.", "A reflectance is a flat surface's at normal incidence, and the colour is that of its mirror reflection in daylight. They and ε are means over polarisations. The film is free-standing and has that mean ε, and the sunlight is AM1.5G. The sphere is far smaller than the wavelength, and a value for a range is a mean over photon energy.", "The lowest plasmon is taken as the first energy at which ε₁ rises through zero with an ε₂ under 2, or under 5 if that zero is sharp. The strongest peak of energy loss can lie far higher. Over 8 eV ε₁ often grazes zero, so the plasmon can be many eV wide, and another zero could have counted. Its energy hasn't been tested against measurement."], "values": {"unscreened_plasma_energy_of_free_electrons_eV": 4.16, "least_unscreened_plasma_energy_over_polarisations_eV": 3.95, "polarisation_of_plasmon_and_onset": "along c", "lowest_plasmon_eV": 18.25, "interband_onset_eV": null, "reflectance_percent": {"450 nm": 39, "550 nm": 49, "633 nm": 57, "650 nm": 58}, "permittivity_at_633_nm": {"ε1": -5.9, "ε2": 14}, "interband_ε2": {"0.5 eV": 63, "0.75 eV": 36, "1 eV": 27, "1.25 eV": 21, "1.5 eV": 22, "2 eV": 13, "3 eV": 8.6, "5 eV": 7.7}, "plasmonic_quality_−ε1/ε2_at_633_nm": 0.43, "colour_CIELAB": {"L*": 76, "a*": 3, "b*": 12, "C*": 12}, "sunlight_absorbed_by_an_opaque_piece_percent": 42, "daylight_through_a_10_nm_film_percent": 38, "width_of_hyperbolic_range_eV": 0.0, "absorption_of_a_small_sphere_in_water_um2_per_um3": {"400 to 700 nm": 23, "700 to 1350 nm": 6.5}, "mean_interband_ε2_from_800_to_2500_nm": 30}, "structure": {"cell": {"a": 6.848, "c": 7.432}, "sites": [["Mg", "4a", 0, 0, 0.25], ["Ni", "16l", 0.1462, 0.6462, 0.1604], ["Si", "8h", 0.3492, 0.8492, 0]], "relaxed_in": "r²SCAN", "starting_structure": "a guess, made by putting other elements into a structure that a learned potential had relaxed, and scaling its cell"}, "ground_state": {"method": "r²SCAN", "program": "dft", "energy_above_hull_meV_per_atom": 85, "magnetic_order": "none"}, "notes_on_the_results": {"notes": ["The free electrons' plasma energy is 4.16 eV (3.9 across c and 4.6 along c). The plasmon is given for light polarised along c, where the crystal conducts best. That polarisation's ε₁ first rises through zero at 2.18 eV, but with an ε₂ of 8.3 that is too damped to count as a plasmon. The lowest zero that is sharp, or has little loss, is the plasmon at 18.25 eV.", "Up to 8 eV, the mean ε₂ of the transitions between bands has a local peak of 9.2 at 5.6 eV. For light polarised along c, the ε₂ of the transitions between bands is already over 1 at 0.3 eV, the lowest energy that is looked at, so no onset is given. A clear window, in which it stays under 1 just above the plasmon, is looked for only where the plasmon lies under 5 eV.", "At 633 nm, by axis, ε is −7.9 + 15i across c and −1.9 + 10i along c. Depending on the polarisation, it reflects 62% across c and 47% along c, a contrast of 15 points.", "The absorption of a small sphere of it in water has no strong, clear peak between 0.5 and 5 eV, but rises to 53 μm² per μm³ by 5 eV. The sphere's plasmon needs ε₁ near −3.5 and a small ε₂.", "From 2.18 eV to 2.89 eV, ε₁ is negative for one polarisation and positive for another. But to count as hyperbolic it has to be larger in size than ε₂ in both, and no such range is 0.05 eV wide. Within that stretch it comes nearest at 2.43 eV, where ε is −3.4 + 9.4i across c and 2.7 + 7.5i along c."]}, "run_times": {"this_property": ["r²SCAN single point with independent-particle optics (14 atoms, 7×7×7 k-mesh, 188 bands, k·p interpolation between the k-points): 2.2 min on 4 vCPUs (AMD EPYC)."]}}